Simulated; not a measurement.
{"fragment": "SiH2Cl", "formula": "SiH2Cl", "covered_by": "CO*, 4 in the cell, or 3.0 a nm²", "face": "Mo₃Si(110)", "about": "Part of a network of reactions for the thermal atomic layer deposition of Mo3Si on itself. The slab was cut from the crystal at rev-vdW-DF2's lattice (a = 4.891 Å), and is 6.7 Å thick, with its lowest 44% of atoms held and Si outermost. In rev-vdW-DF2 it had the lowest surface energy of 15 endings of 5 low-index faces that aren't polar, each in its smallest cell, at chemical potentials midway between those of the film's equilibria with its two neighbouring solids. In rev-vdW-DF2's tests of this slab with Cl, CO and an adatom, a finer k-mesh than the energies' moved an energy of adsorption by up to 0.008 eV (0.5%), a wider cell (where the site was the same) by 0.005 eV (0.3%), and more held layers by 0.05 eV (3.1%), where the percentages are of those energies' mean size.", "method": "Plane-wave PAW DFT in our DFT code. rev-vdW-DF2 made the structures and vibrations, from starts that learned potentials proposed, and r²SCAN+rVV10, optB88-vdW and RPBE are single points on those structures. optB88-vdW is close kin to rev-vdW-DF2, so their agreement shows little. RPBE has no dispersion, so it binds large fragments too weakly, to the slab and to each other. A star marks what is adsorbed. Energies are electronic, with no zero-point energy unless they say so. PET-MAD ran with D3 dispersion. The slab is Mo48Si24, with its lowest 32 atoms held, in a cell of 1.35 nm² by 22.5 Å, with a dipole correction. Its k-mesh is 2×2 shifted for structures and 3×3 shifted for energies, which are extrapolated from a Gaussian smearing of 0.2 eV. Each energy had a search for lower electronic states. rev-vdW-DF2's also tested for a magnet, and the other methods have spin only where it found one. In a bond or a structure the slab's atoms are marked (s) and the layer's (l), and z is from the slab's highest atom under the layer alone. Atoms count as bonded within 1.22 times the sum of their covalent radii plus 0.1 Å, and hollows of different stacking aren't told apart. Wavenumbers are with the slab held still, so by the reduced mass the stretch of a bond to one of its atoms is too low, by up to about half where that atom is much the lighter. The layer is held still too, so the stretch of a heavy atom's bond to one of its light atoms can be several times too low. The layer's copies are spectators, and whatever the equation names is added to them. Every structure has that same count, which stay whole on the slab but are arranged anew, and its energy is taken against the layer alone, as its own search arranged it, which needn't be the lowest way. What is added can squeeze the spectators into the rest of a small cell, which can cost more than on a wide face at this coverage. Only a metal atom that is added, bare or in a complex, may bond to spectators, and not if one of its ligands is their like. Any other bond to one counts as another species, and so as another step. Whether such a layer would form, or last at a process's temperature, isn't tested here.", "the_layer_alone_in_rev-vdW-DF2": {"copies_by_their_bonds": {"C to 1 Mo": 4}}, "known_errors": ["Against 9 binding energies of H, O and small molecules on Ru, Rh and Ir, derived from measurements, the mean absolute error was 0.33 eV (29% of the mean size) in rev-vdW-DF2, 0.49 (43%) in r²SCAN+rVV10, 0.33 (29%) in optB88-vdW and 0.29 (25%) in RPBE. In rev-vdW-DF2, all of them were too strong. RPBE's error is mostly that of NH₃ and two alkanes, which it binds too weakly or not at all. In rev-vdW-DF2, 7 differences between them of over 0.2 eV (0.61 on average) were 25% off, and 100% had the right sign. So rev-vdW-DF2 missed our pass mark (0.2 eV and 25%, with differences under 50% off and 85% right in sign). Trends between faces are barely tested. No measured case had a halogen, a precursor or a large ligand, or was on Mo or a compound.", "That check is of clean faces. Among spectators only two values were checked, water's binding among O on Ru and CO's barrier to burning among O on Rh (with 0.44 of a layer, against the measured 0.5), and the mean absolute error was 0.18 eV (20% of the mean size) in rev-vdW-DF2, 0.33 (37%) in r²SCAN+rVV10, 0.18 (21%) in optB88-vdW and 0.27 (30%) in RPBE. These are too few for a pass.", "A lower arrangement may exist. A fragment that is no step's reactant has seldom had such a start.", "Of 161 random states and tops on covered faces, a search twice as long from another seed found one lower by over 0.1 eV for 29 (18%), by 1.12 eV at most, and only a higher one for 25. It found one for 1 of the 2 that had none.", "In 14 random cases with no spin in the narrower cells, VASP's r²SCAN+rVV10 gave the saddles' heights over their two ends within 0.008 eV of this program's on average (1.0% of their mean size), and 0.04 eV at worst."], "search": "The learned potential PET-MAD relaxed 64 starts, and then 32 changes to the lowest. Some were set aside, as it bonded to a spectator (4 starts); it broke up (1 start). Another learned potential relaxed the lowest again. DFT relaxed 5 of the proposed structures.", "reaction": "SiH4(g) + HCl(g) → SiH2Cl* + 1.5 H2(g)", "its_energy_eV": {"covered": {"rev-vdW-DF2": -2.0, "r²SCAN+rVV10": -2.05, "optB88-vdW": -1.94, "RPBE": -1.26, "range": "0.79 eV, 44% of their mean size (0.11 eV without RPBE)", "signs": "agree"}, "clean": {"rev-vdW-DF2": -1.98, "r²SCAN+rVV10": -2.02, "optB88-vdW": -1.93, "RPBE": -1.35}}, "rise_from_the_clean_face_eV": {"rev-vdW-DF2": -0.01, "r²SCAN+rVV10": -0.03, "optB88-vdW": -0.01, "RPBE": 0.09, "range": "0.12 eV, of values near zero (0.02 eV without RPBE)", "signs": "too near zero to tell"}, "in_rev-vdW-DF2": {"bonded": "Si to 2 Mo and 2 Si; H to 1 Mo", "bonded_on_the_clean_face": "Si to 2 Mo and 2 Si; H to 1 Mo", "bonds_to_the_slab_Å": {"Si1–Mo(s)": [2.51, 2.78], "Si1–Si(s)": [2.73, 2.79], "H3–Mo(s)": [1.85]}, "own_bonds_Å": {"Si1–H2": 1.5, "Si1–H3": 1.69, "Si1–Cl4": 2.13}, "bader_charge_e": -0.32, "bader_charges_e": {"Si1": 1.55, "H2": -0.61, "H3": -0.55, "Cl4": -0.71}, "work_function_eV": {"the_layer_alone": 5.27, "with_it": 5.45}, "wavenumbers_cm-1": "59 85 133 203 284 451 551 705 761 1223 1439 2103", "to_the_nearest_spectators_Å": ["Cl4–O(l) 3.25", "Si1–C(l) 3.64", "H3–C(l) 5.05"], "structure_Å": "Si1 0.00 0.00 1.68; H2 0.01 1.14 2.66; H3 1.67 -0.04 1.43; Cl4 -0.07 -1.65 3.02; Mo(s) -1.24 -0.17 -0.49; Mo(s) 1.82 0.07 -0.42; Si(s) 0.31 -2.17 -0.04; Si(s) 0.27 2.09 -0.05; O(l) 2.80 -3.13 2.73; C(l) -2.11 2.97 1.58; C(l) 5.94 -2.73 1.59"}, "run_times": ["a search for a fragment's layers with the learned potential PET-MAD (112 atoms): 2,717 s on 16 vCPUs (AMD EPYC).", "anneals by molecular dynamics, and relaxations with a learned potential, and not DFT (80 atoms): 145 s on one shared H100.", "relaxations with a learned potential, and not DFT, 2 runs (80 to 84 atoms): 1 to 2 s each on one shared H100.", "rev-vdW-DF2 relaxation of a slab in our DFT code, 10 runs (80 to 84 atoms): 59 to 296 s each on 16 vCPUs (AMD EPYC, Intel Xeon).", "rev-vdW-DF2 single point on a slab in our DFT code, with a search for lower electronic states, 3 runs (80 to 84 atoms): 21 to 408 s each on 16 vCPUs (AMD EPYC, Intel Xeon).", "a search for a fragment's poses with the learned potential PET-MAD (76 atoms): 143 s on 16 vCPUs (AMD EPYC).", "a search for a fragment's poses among spectators with the learned potential PET-MAD (84 atoms): 199 s on 16 vCPUs (AMD EPYC).", "r²SCAN+rVV10 single point on a slab in our DFT code, with a search for lower electronic states, 2 runs (80 to 84 atoms): 187 to 261 s each on 16 vCPUs (AMD EPYC, Intel Xeon).", "optB88-vdW single point on a slab in our DFT code, with a search for lower electronic states, 2 runs (80 to 84 atoms): 62 to 92 s each on 16 vCPUs (AMD EPYC, Intel Xeon).", "RPBE single point on a slab in our DFT code, with a search for lower electronic states, 2 runs (80 to 84 atoms): 47 to 64 s each on 16 vCPUs (AMD EPYC, Intel Xeon).", "rev-vdW-DF2 force constants of an adsorbate by finite differences in our DFT code (84 atoms): 353 s on 16 vCPUs (AMD EPYC)."]}